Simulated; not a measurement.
{"formula": "ScMn3Ni8", "space_group": "P3m1", "property": "magnetocrystalline anisotropy and orbital moments", "method": {"name": "r²SCAN with spin–orbit coupling, in the projected form, by second variation, summed by tetrahedra", "program": "dft", "known_error": "On 20 ferromagnetic metals in our tests, given their measured structures and orders, it had the measured easy direction for 16 and the anisotropy constant within a factor of two for 10, but another order can reverse its sign. r²SCAN has no unique form for spins that can tilt. On 60 random magnets with small cells, in the DFT code but with smearing, older PAW data and coarser k-meshes, the spin–orbit part in its multicollinear form, which we trust less, differed from the projected form's by a median of 21%, and had the other sign for 6. In the projected form, second variation came within 10% of self-consistent runs for 56 of the 58 of those that had both."}, "notes": ["The anisotropy field is 2K/M, the magnetic hardness is √(K/μ₀M²), and the bound on the energy product is for a coercivity as large as that field.", "The anisotropy is for 0 K, and includes the dipolar energy. We haven't tested the orbital moments against measurements.", "An element's sites are numbered as they come in the structure.", "The remaining notes are on the crystal's structure and ground state.", "r²SCAN can give a metal moments that are too large, or that the real one lacks, and can choose the wrong order."], "structure": {"cell": {"a": 4.721, "c": 7.689}, "sites": [["Sc", "1a", 0, 0, 0], ["Mn", "1a", 0, 0, 0.3795], ["Mn", "1b", "1/3", "2/3", 0.4965], ["Mn", "1b", "1/3", "2/3", 0.8557], ["Ni", "1c", "2/3", "1/3", 0.4312], ["Ni", "1c", "2/3", "1/3", 0.9322], ["Ni", "3d", 0.4969, 0.5031, 0.1865], ["Ni", "3d", 0.8353, 0.1647, 0.6795]], "relaxed_in": "r²SCAN", "starting_structure": "a calculated one from the Alexandria database"}, "values": {"anisotropy_constant_MJ_per_m3": 0.6, "anisotropy_energy_meV_per_magnetic_atom": 0.051, "easy_axis": "c", "direction_is_clear_of_the_k_point_error": true, "anisotropy_field_T": 1.2, "magnetic_hardness_parameter": 0.69, "bound_on_the_energy_product_kJ_per_m3": 317, "spin_magnetisation_T": 1.26, "orbital_moments_μB": {"spins along c": {"Sc": -0.003, "Mn1": 0.012, "Mn2": 0.012, "Mn3": 0.012, "Ni1": 0.051, "Ni2": 0.037, "Ni3": 0.037, "Ni4": 0.04}, "spins along a": {"Sc": -0.003, "Mn1": 0.012, "Mn2": 0.011, "Mn3": 0.012, "Ni1": 0.044, "Ni2": 0.034, "Ni3": 0.038, "Ni4": 0.041}}}, "ground_state": {"method": "r²SCAN", "program": "dft", "energy_above_hull_meV_per_atom": 48, "magnetic_order": "ferromagnetic"}, "notes_on_the_results": {"notes": ["Spin–orbit coupling is added to the collinear state by second variation. In r²SCAN the spin moments within atomic spheres are Sc −0.18, Mn1 3.94, Mn2 3.95, Mn3 3.94, Ni1 0.79, Ni2 0.60, Ni3 0.59, Ni4 0.63 μB. The magnetic atoms are taken to be those of Mn1, Mn2, Mn3, Ni1, Ni2, Ni3 and Ni4.", "The easy axis is c. Spins at right angles to it, along a, cost 0.051 meV per magnetic atom more, so K = 0.60 MJ/m³, to within about 0.05 from the k-points and how they are summed.", "In meV per magnetic atom, the energy along a less that along c is made of +0.047 from spin–orbit coupling in second variation with smearing, +0.008 from removing the smearing and −0.004 from the dipolar fields between the atoms (without a sample's shape). Half the change in each element's spin–orbit energy is Sc +0.000, Mn −0.003, Ni +0.049. That splits what two elements cause together equally between them, and would add up to the first part if second order were exact.", "Orbital moments are means over a site's atoms, projected on orthogonalised (Löwdin) atomic orbitals, in second variation, and positive where parallel to the atom's spin.", "The dipolar part is summed over the spin density of the run without spin–orbit coupling. It leaves out each atom's field on itself, taking an atom to be all the points that lie nearest to it.", "In its projected form, r²SCAN sees the spin density only along the direction that is being tested, so a tilt of the spins away from that direction has no exchange field.", "The finest k-mesh has 2,304 points. The directions' energies are summed on it by tetrahedra, which have no smearing but converge more slowly with the k-mesh. The density, the spin and orbital moments and the elements' shares have a Gaussian smearing of 0.1 eV. The PAW data and the cutoff, of 528 eV, are the defaults of the DFT code."]}, "run_times": {"this_property": ["r²SCAN single point (12 atoms, 288 k-points, spin-polarised): 2.8 min on 4 vCPUs (Intel Xeon).", "NumPy and SciPy, dipolar sum over the spin density: 19 s on 4 vCPUs (Intel Xeon).", "r²SCAN single point with force-theorem magnetic anisotropy, continued from the converged state (12 atoms, 288 k-points, 2,304-point k-mesh for the non-self-consistent bands, spin-polarised): 24 min on 4 vCPUs (Intel Xeon).", "Together these used 1.8 vCPU-hours."]}}